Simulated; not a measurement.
{"formula": "K2CrMoN4", "space_group": "P1", "property": "orbital make-up of the electronic states", "method": {"name": "r²SCAN, with Löwdin's projections of the states", "program": "our DFT code", "known_error": "In our tests on 61 crystals, our DFT code and VASP agreed within 0.05 eV on a centre and 1 point on a share nine times in ten, but another choice of orbitals often changes a share by 10 to 60% of itself, and typically moves a centre by 0.1 eV, or by 0.3 for an early metal's d and 0.7 for a metal's p."}, "notes": ["Our DFT code projects the states on free atoms' orbitals, made orthogonal by Löwdin's method, and our own script averages over energy, so counts and shares are approximate.", "A shell's centre is the mean energy of the middle 80% of its filled states, over all its element's atoms, and its marks are the means around their 10% and 90% points. Its count includes its share of the bonds, so a formally empty shell has one too.", "What a shell has below the lowest energy that is counted, as in the 2s bands of N, O and F, is left out, so its count can be short.", "Energies are from the valence-band top, and states are counted down to −12 eV, or −17 for K 3p. A shell may have gaps between its marks, so its centre is a mean and needn't be a level. Weight in a distant band can pull a mark far out, and the centre too.", "The shares of the highest filled and the lowest empty state are means over any states that are degenerate with them. Those within 0.3 eV can differ, since a flatter band nearby can outweigh that state.", "The rest of the states lies in shells that aren't named, such as most elements' outer s, or in no orbital, as between the atoms. Most metals' empty p shells aren't projected on, so their neighbours' counts and shares take in part of that weight.", "The remaining notes are on the crystal's structure and ground state.", "r²SCAN can choose the wrong magnetic order, or give one to a crystal that really has none."], "caution": "The crystal's structure or ground state is in some doubt; see the notes after the results.", "values": {"filled_shells": {"K 3p": {"electrons_per_atom": 6.0, "centre_eV": -14.96, "lower_mark_eV": -15.4, "upper_mark_eV": -14.5}, "Cr 3d": {"electrons_per_atom": 4.3, "centre_eV": -3.73, "lower_mark_eV": -5.5, "upper_mark_eV": -0.4}, "Mo 4d": {"electrons_per_atom": 3.9, "centre_eV": -5.01, "lower_mark_eV": -5.7, "upper_mark_eV": -2.0}, "N 2p": {"electrons_per_atom": 4.1, "centre_eV": -3.88, "lower_mark_eV": -5.6, "upper_mark_eV": -1.8}}, "shares_within_0.3_eV_of_the_valence_band_top_percent": {"Cr 3d": 43, "N 2p": 38, "Mo 4d": 12, "the rest": 7}, "shares_within_0.3_eV_of_the_conduction_band_bottom_percent": {"Cr 3d": 43, "Mo 4d": 30, "N 2p": 14, "the rest": 13}, "shares_of_the_highest_filled_state_percent": {"N 2p": 44, "Cr 3d": 40, "Mo 4d": 11, "the rest": 6}, "shares_of_the_lowest_empty_state_percent": {"Cr 3d": 49, "Mo 4d": 31, "N 2p": 6, "the rest": 14}}, "structure": {"cell": {"a": 5.684, "b": 5.686, "c": 5.725, "alpha": 61.07, "beta": 60.96, "gamma": 60.06}, "sites": [["K", "1a", 0, 0, 0], ["K", "1a", 0.2511, 0.2482, 0.2351], ["Cr", "1a", 0.5045, 0.4962, 0.4945], ["Mo", "1a", 0.7562, 0.7474, 0.7378], ["N", "1a", 0.1368, 0.5652, 0.5564], ["N", "1a", 0.5173, 0.7263, 0.6196], ["N", "1a", 0.6842, 0.1276, 0.6681], ["N", "1a", 0.689, 0.565, 0.1219]], "relaxed_in": "r²SCAN", "starting_structure": "a calculated one from the Open Quantum Materials Database"}, "ground_state": {"method": "r²SCAN", "program": "our DFT code", "energy_above_hull_meV_per_atom": 40, "magnetic_order": "antiferromagnetic"}, "repeats": [{"of": "the analysis of the shells", "report": ["Our own script projected VASP's r²SCAN states of our DFT code's structure on free atoms' orbitals, made orthogonal by Löwdin's method, so counts and shares are approximate.", "Filled states per atom, of the shells that this analysis covers, with their centre, and in brackets their mean energies around the 10% and the 90% mark: K 3p, 6.0 electrons at −14.99 eV (−15.46 to −14.53); Cr 3d, 4.2 electrons at −3.72 eV (−5.54 to −0.43); Mo 4d, 3.9 electrons at −5.00 eV (−5.74 to −2.04); N 2p, 4.1 electrons at −3.88 eV (−5.58 to −1.76).", "Energies are from the valence-band top, and states are counted down to −12 eV, or −17 for K 3p. A shell may have gaps between its marks, and a little weight in a distant band can pull either one far out.", "The highest energy at which K 3p holds most of the states is −14.65 eV, with no empty range between that and the next filled states."]}, {"of": "the analysis of the band edges", "report": ["Our own script projected VASP's r²SCAN states of our DFT code's structure on free atoms' orbitals, made orthogonal by Löwdin's method, so counts and shares are approximate.", "States within 0.3 eV of the valence-band top: 43% Cr 3d, 39% N 2p, 12% Mo 4d and 7% in other orbitals. The highest filled state itself is 44% N 2p, 40% Cr 3d, 11% Mo 4d and 6% in other orbitals.", "States within 0.3 eV of the conduction-band bottom: 43% Cr 3d, 29% Mo 4d, 14% N 2p and 13% in other orbitals. The lowest empty state itself is 49% Cr 3d, 30% Mo 4d, 6% N 2p and 14% in other orbitals.", "The analysis covers only Cr 3d, Mo 4d and N 2p, so any other shell, such as the s of K, Cr and Mo, counts among the other orbitals, however large its part."]}], "notes_on_the_results": {"notes": ["The highest energy at which K 3p holds most of the states is −14.64 eV, with no empty range between that and the next filled states.", "The remaining notes are on the crystal's structure and ground state.", "The crystal's relaxation began in space group I-4 with 8 atoms in the primitive cell, and didn't keep that symmetry.", "Calculated moments can open a gap as narrow as this crystal's in one that is really a metal, as r²SCAN's do in TaSe₂, though a real gap may also be wider."]}, "run_times": {"this_property": ["Our DFT code, r²SCAN single point with density of states (16 atoms, 108 k-points, 864-point k-mesh for the density of states, spin-polarised): 10 min on 16 vCPUs (Intel Xeon)."]}}